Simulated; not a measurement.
{"formula": "LiNpNSe", "space_group": "R-3m", "property": "effective masses", "method": {"name": "r²SCAN without spin–orbit coupling or phonons, as the bare bands' conductivity masses, averaged over each edge's carriers at 300 K", "program": "The DFT code and BoltzTraP2 26.3.1", "known_error": "We have no test on magnets or on bands as narrow as its electrons', whose masses depend strongly on the functional, and whose real carriers often hop as small polarons."}, "notes": ["A carrier's mass is the harmonic mean over directions.", "The distance to the next band is the least at one k-point, among the states within 0.1 eV of the edge.", "The moments are held in their order, which a real crystal may have lost at 300 K. Another order, even of nearly the same energy, can halve or double a heavy mass.", "Values are capped at 50 mₑ. A heavier mass is only rough, and the interpolation's noise can make it far too light.", "In reality an actinide's 5f bands are much changed by spin–orbit coupling and by correlation, which are left out, so the figures for any edge that is made of them are only a rough guide.", "Coordinates of k are in the reciprocal axes of the conventional cell.", "The remaining notes are on the crystal's structure and ground state.", "A partly filled 5f shell has several states in r²SCAN, and a calculation can end in one that is up to 0.1 eV per atom above the lowest, with another gap and another ranking of the magnetic orders.", "The ground state's moments on neptunium are the spins alone, without the orbital moments that spin–orbit coupling brings. The real moments on neptunium, and their order, may be quite different, or they may vanish.", "r²SCAN puts the filled 5f levels of neptunium too high and the empty ones too low, so the real gap may be much wider than r²SCAN's.", "With spin–orbit coupling a gap in r²SCAN is usually too narrow, so it needn't be nearer the real one than the gap without.", "r²SCAN can choose the wrong magnetic order, or give one to a crystal that really has none."], "caution": "Some of these results are doubtful; see the notes after them.", "structure": {"cell": {"a": 3.904, "c": 31.591}, "sites": [["Li", "6c", 0, 0, 0.1938], ["Np", "6c", 0, 0, 0.378], ["N", "6c", 0, 0, 0.3054], ["Se", "6c", 0, 0, 0.1104]], "relaxed_in": "r²SCAN", "starting_structure": "a calculated one from the Alexandria database"}, "values": {"electron_mass_mₑ": 3.5, "electron_masses_by_direction_mₑ": {"in the ab plane": 2.4, "along c": "over 50"}, "electron_density_of_states_mass_mₑ": 6.5, "effective_density_of_conduction_states_at_300_K_per_cm3": 4.2e+20, "conduction_bottom_at": "near k = (0.33, 0.34, 0.25)", "distance_to_the_next_conduction_band_of_its_spin_eV": 0.2, "hole_mass_mₑ": 1.7, "hole_masses_by_direction_mₑ": {"in the ab plane": 1.1, "along c": "over 50"}, "hole_density_of_states_mass_mₑ": 4.2, "effective_density_of_valence_states_at_300_K_per_cm3": 2.2e+20, "valence_top_at": "near k = (0.33, 0.34, 0.25)", "distance_to_the_next_valence_band_of_its_spin_eV": 0.29}, "ground_state": {"method": "r²SCAN", "program": "dft", "energy_above_hull_meV_per_atom": 37, "magnetic_order": "antiferromagnetic"}, "notes_on_the_results": {"notes": ["Electrons, whose edge lies at a point near k = (0.33, 0.34, 0.25): 2.35 mₑ in the ab plane and 3700 along c, with a harmonic mean of 3.52. Their density-of-states mass, with all bands and valleys, is 6.51 mₑ. At the edge's own wavevector, the next band of its spin lies 0.27 eV higher. Among the states within 0.1 eV of the edge, that vertical distance falls to about 0.20 eV.", "Holes, whose edge lies at a point near k = (0.33, 0.34, 0.25): 1.12 mₑ in the ab plane and 3800 along c, with a harmonic mean of 1.69. Their density-of-states mass, with all bands and valleys, is 4.20 mₑ. At the edge's own wavevector, the next band of its spin lies 0.37 eV lower. Among the states within 0.1 eV of the edge, that vertical distance falls to about 0.29 eV.", "The gap of these bands, 0.70 eV, is well under HSE06's, 1.88, so their edges may be other states than the real ones, or have other shapes."]}, "run_times": {"this_property": ["r²SCAN single point with band energies, 2 runs (8 atoms, 338 k-points, spin-polarised): 75 s (bands at 2 k-points) and 98 s (bands at 49 k-points) on 4 vCPUs (Intel Xeon).", "r²SCAN single point with band energies, 4 runs (8 atoms, 338 k-points, spin-polarised): from 34 s (bands at 97 k-points) to 65 s (bands at 320 k-points) on 16 vCPUs (Intel Xeon), summing to 3.5 min.", "BoltzTraP2, band interpolation and Boltzmann transport (8 atoms, 8 bands, 222 irreducible k-points): 7 s on 4 vCPUs (AMD EPYC).", "Together these used 68 vCPU-minutes."]}}